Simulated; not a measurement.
{"material": "amorphous Sn₀.₉La₀.₁O₁.₉₅ on SiGe", "family": "amorphous insulators on silicon, germanium and other cubic channels", "design": {"channel": "SiGe", "host": "Sn", "guest": "La", "share": 0.1, "nitrogen": 0}, "what": "one periodic stack of amorphous Sn₀.₉La₀.₁O₁.₉₅ and SiGe(001), with two interfaces", "formula": "La4Sn38Ge44O98Si44", "method": "A stack is periodic, with two abrupt interfaces on SiGe(001), and has no native oxide, interlayer, hydrogen or fixed charge. The insulator has just enough extra anions to take the electrons of the faces' cut bonds. The channel is an unstrained, ordered cell of eight atoms, and not a random alloy. The insulator was melted and quenched between the faces by the learned potential PET-MAD, with every mass set to 25 u, under restraints that keep the channel whole, its back bonds free of anions, the anions apart and the film unpolarised. Then r²SCAN relaxed it for up to about eight steps at one k-point, with the channel's inner planes held, and lined up the two sides by the potentials at their atoms. The insulator's edges are medians over 6 cells of the glass alone, which PET-MAD quenched and r²SCAN relaxed. They are from PBE0 with 1/ε∞ of exact exchange, in one snapshot of PET-MAD's zero-point and 300 K vibrations. The channel's edges are HSE06's at r²SCAN's lattice, with the valence edge raised as spin–orbit coupling raises r²SCAN's. The code is our DFT code, but for the channel's lattice and spin–orbit shift and the glass's ε∞, which are VASP's.", "check_against_measurements": {"summary": "This method failed its check, against internal photoemission from one group on 12 channels and photoemission from seven groups on silicon. Between channels, a change in the insulator's conduction edge over the channel's valence edge was 0.68 eV off (root mean square), where 0.5 was allowed and predicting no change gives 0.70. A change of insulator was 0.69 eV off for electrons, against 0.64, and 0.87 for holes, against 0.92. Without silica, both were about twice as far off as predicting no change. Against internal photoemission, the conduction edges of insulators other than silica lay 0.5 eV too low on silicon, on average, and 0.5 eV too high on germanium. Barriers for holes were 0.7 eV too high on average, and Al₂O₃'s and HfO₂'s on silicon 0.9 to 2.3 eV too high. Nine of the alloy channels weren't compared, SiGe among them. The channel's gap, which the barrier for electrons subtracts, is unchecked, as are the density, the permittivity and the bonds.", "properties": {}}, "caveats": ["The potential feels no long-range field, and it sets where the ions near the interface end up, and so the interface's dipole. Melting eight pairs again in r²SCAN moved their mean barriers by up to 0.7 eV, and the standard errors leave that out.", "A stack has a gap if r²SCAN gives it over 0.3 eV at its one k-point. The others are averaged in, and the mean is unsound if they are the majority.", "By our own rule, a cell is partly crystallised if its cations' strongest Bragg peak is over half a perfect crystal's. Glassy ones have 0.15 to 0.4 of it, and some lie between.", "The hybrid's gaps of these glasses can miss those of real films by about 2 eV either way. Silica's is 9.9 eV against a measured 8.9 (Afanas'ev and Stesmans, 2000)."], "this_stack": {"electron_barrier_ev": -0.71, "hole_barrier_ev": 3.19, "r2scan_gap_at_one_k_point_ev": 0.081}, "mean_of_all_stacks": {"electron_barrier_ev": -0.892, "hole_barrier_ev": 3.372, "percent_with_a_gap": 50.0}, "partly_crystallised": false, "strongest_bragg_peak_of_the_cations": 0.287, "mean_atom_of_the_channel_faces": {"bonds_to_insulator_anions": 2.25, "bonds_to_insulator_cations": 0.062, "bonds_along_the_face": 0.0, "share_with_under_four_bonds": 0.0}, "largest_force_left_ev_angstrom": 0.197, "quench_ps": 15.0, "structure_from_learned_potential": {"lattice_angstrom": [[11.106, 0.0, 0.0], [0.0, 11.106, 0.0], [0.0, 0.0, 31.33]], "sites_fractional": [["Si", 0.9677, 0.9601, 0.4441], ["Ge", 0.2498, 0.2726, 0.4453], ["Si", 0.9808, 0.4642, 0.4465], ["Ge", 0.2679, 0.748, 0.4421], ["Si", 0.4905, 0.9355, 0.4602], ["Ge", 0.7644, 0.2627, 0.4402], ["Si", 0.4677, 0.4681, 0.4533], ["Ge", 0.7689, 0.7394, 0.4413], ["Si", 0.1088, 0.3664, 0.3977], ["Ge", 0.3788, 0.1342, 0.4043], ["Si", 0.1175, 0.8648, 0.4012], ["Ge", 0.3818, 0.6088, 0.3967], ["Si", 0.6142, 0.3805, 0.4003], ["Ge", 0.8761, 0.1125, 0.3991], ["Si", 0.6168, 0.8587, 0.4039], ["Ge", 0.8896, 0.6088, 0.3981], ["Si", 0.9959, 0.239, 0.3539], ["Ge", 0.2458, 0.9984, 0.3587], ["Si", 0.0028, 0.745, 0.3545], ["Ge", 0.2395, 0.495, 0.3549], ["Si", 0.5049, 0.2502, 0.3554], ["Ge", 0.7374, 0.9936, 0.3571], ["Si", 0.5007, 0.7443, 0.355], ["Ge", 0.7437, 0.4996, 0.3553], ["Si", 0.1223, 0.125, 0.3102], ["Ge", 0.3778, 0.375, 0.3102], ["Si", 0.1223, 0.625, 0.3102], ["Ge", 0.3778, 0.875, 0.3102], ["Si", 0.6223, 0.125, 0.3102], ["Ge", 0.8778, 0.375, 0.3102], ["Si", 0.6223, 0.625, 0.3102], ["Ge", 0.8778, 0.875, 0.3102], ["Si", 0.0027, 0.0, 0.2659], ["Ge", 0.2472, 0.25, 0.2659], ["Si", 0.0027, 0.5, 0.2659], ["Ge", 0.2472, 0.75, 0.2659], ["Si", 0.5027, 0.0, 0.2659], ["Ge", 0.7472, 0.25, 0.2659], ["Si", 0.5027, 0.5, 0.2659], ["Ge", 0.7472, 0.75, 0.2659], ["Si", 0.1223, 0.375, 0.2216], ["Ge", 0.3778, 0.125, 0.2216], ["Si", 0.1223, 0.875, 0.2216], ["Ge", 0.3778, 0.625, 0.2216], ["Si", 0.6223, 0.375, 0.2216], ["Ge", 0.8778, 0.125, 0.2216], ["Si", 0.6223, 0.875, 0.2216], ["Ge", 0.8778, 0.625, 0.2216], ["Si", 0.0027, 0.25, 0.1772], ["Ge", 0.2472, 0.0, 0.1772], ["Si", 0.0027, 0.75, 0.1772], ["Ge", 0.2472, 0.5, 0.1772], ["Si", 0.5027, 0.25, 0.1772], ["Ge", 0.7472, 0.0, 0.1772], ["Si", 0.5027, 0.75, 0.1772], ["Ge", 0.7472, 0.5, 0.1772], ["Si", 0.1223, 0.125, 0.1329], ["Ge", 0.3778, 0.375, 0.1329], ["Si", 0.1223, 0.625, 0.1329], ["Ge", 0.3778, 0.875, 0.1329], ["Si", 0.6223, 0.125, 0.1329], ["Ge", 0.8778, 0.375, 0.1329], ["Si", 0.6223, 0.625, 0.1329], ["Ge", 0.8778, 0.875, 0.1329], ["Si", 0.0006, 0.007, 0.0866], ["Ge", 0.2469, 0.252, 0.0876], ["Si", 0.0151, 0.4876, 0.0915], ["Ge", 0.2444, 0.7543, 0.0887], ["Si", 0.5058, 0.9975, 0.0891], ["Ge", 0.7529, 0.2508, 0.0873], ["Si", 0.5022, 0.504, 0.0864], ["Ge", 0.7586, 0.744, 0.0844], ["Si", 0.1067, 0.3583, 0.0426], ["Ge", 0.3927, 0.1374, 0.0468], ["Si", 0.1237, 0.8841, 0.0435], ["Ge", 0.3713, 0.6313, 0.043], ["Si", 0.6353, 0.3829, 0.0435], ["Ge", 0.9009, 0.1511, 0.0386], ["Si", 0.6202, 0.8695, 0.0432], ["Ge", 0.9109, 0.607, 0.0419], ["Si", 0.982, 0.2641, 0.9699], ["Ge", 0.2719, 0.0018, 0.0051], ["Si", 0.0655, 0.7693, 0.9834], ["Ge", 0.2095, 0.5184, 0.0046], ["Si", 0.5179, 0.2552, 0.0014], ["Ge", 0.7343, 0.0291, 0.009], ["Si", 0.4746, 0.7735, 0.9974], ["Ge", 0.7839, 0.4825, 0.9963], ["O", 0.5238, 0.7278, 0.8575], ["Sn", 0.6597, 0.6872, 0.6345], ["O", 0.52, 0.9975, 0.8929], ["O", 0.7359, 0.4308, 0.7176], ["Sn", 0.5745, 0.8907, 0.5704], ["Sn", 0.4232, 0.1278, 0.8529], ["Sn", 0.1863, 0.4554, 0.7089], ["O", 0.0857, 0.642, 0.5736], ["O", 0.7309, 0.6544, 0.799], ["Sn", 0.1266, 0.0906, 0.5288], ["O", 0.8845, 0.3741, 0.9694], ["Sn", 0.367, 0.4153, 0.917], ["O", 0.0148, 0.3623, 0.7114], ["O", 0.9722, 0.5933, 0.6603], ["O", 0.7479, 0.206, 0.5748], ["O", 0.5415, 0.9217, 0.5085], ["Sn", 0.3183, 0.4133, 0.6032], ["O", 0.3644, 0.5259, 0.5532], ["O", 0.5591, 0.6474, 0.6885], ["Sn", 0.8489, 0.0626, 0.589], ["O", 0.5544, 0.2287, 0.8819], ["Sn", 0.9653, 0.2127, 0.6798], ["O", 0.2596, 0.047, 0.8618], ["O", 0.8683, 0.4977, 0.573], ["O", 0.254, 0.515, 0.9504], ["Sn", 0.5455, 0.5442, 0.5338], ["Sn", 0.1747, 0.8758, 0.6065], ["Sn", 0.1867, 0.5647, 0.5278], ["O", 0.315, 0.2562, 0.8929], ["O", 0.6143, 0.1519, 0.9794], ["O", 0.7577, 0.9004, 0.8055], ["O", 0.4944, 0.7236, 0.9486], ["Sn", 0.9379, 0.7843, 0.6725], ["Sn", 0.883, 0.6004, 0.8301], ["Sn", 0.4147, 0.2659, 0.7409], ["O", 0.0037, 0.8903, 0.623], ["O", 0.4765, 0.4412, 0.7359], ["O", 0.5402, 0.4777, 0.9035], ["O", 0.2756, 0.7389, 0.6206], ["Sn", 0.9069, 0.1408, 0.866], ["O", 0.8314, 0.1906, 0.7268], ["O", 0.1249, 0.2857, 0.958], ["O", 0.8775, 0.3691, 0.4608], ["O", 0.7576, 0.5379, 0.8757], ["Sn", 0.6579, 0.1103, 0.9167], ["O", 0.2565, 0.0112, 0.6458], ["O", 0.3444, 0.0775, 0.7391], ["Sn", 0.6666, 0.3782, 0.8729], ["Sn", 0.4915, 0.9559, 0.7419], ["La", 0.4982, 0.5941, 0.7949], ["O", 0.0125, 0.1204, 0.576], ["O", 0.2214, 0.9593, 0.5539], ["O", 0.7014, 0.8062, 0.9007], ["O", 0.1852, 0.7819, 0.8589], ["O", 0.2412, 0.3279, 0.7476], ["Sn", 0.1647, 0.7221, 0.7507], ["Sn", 0.9047, 0.5109, 0.7197], ["O", 0.0193, 0.0251, 0.486], ["Sn", 0.2115, 0.97, 0.7083], ["O", 0.8349, 0.0954, 0.6531], ["Sn", 0.8488, 0.689, 0.5427], ["O", 0.4842, 0.6025, 0.4768], ["O", 0.0031, 0.9752, 0.8861], ["O", 0.2777, 0.6401, 0.7925], ["O", 0.7096, 0.1869, 0.4843], ["La", 0.1693, 0.1556, 0.7912], ["O", 0.1797, 0.9041, 0.7705], ["O", 0.7603, 0.9928, 0.9537], ["O", 0.8038, 0.1883, 0.8091], ["O", 0.9181, 0.7607, 0.8657], ["O", 0.3642, 0.8512, 0.7086], ["O", 0.7046, 0.5151, 0.6405], ["O", 0.0547, 0.5193, 0.4859], ["O", 0.9269, 0.335, 0.6316], ["O", 0.2247, 0.207, 0.4973], ["O", 0.4305, 0.5124, 0.6412], ["O", 0.879, 0.8937, 0.73], ["O", 0.7827, 0.8082, 0.6419], ["O", 0.0838, 0.1064, 0.7126], ["O", 0.5406, 0.3935, 0.4912], ["O", 0.0585, 0.6291, 0.0038], ["O", 0.3331, 0.5185, 0.8645], ["Sn", 0.6744, 0.1401, 0.6887], ["O", 0.6434, 0.2904, 0.6521], ["O", 0.0729, 0.5647, 0.7403], ["Sn", 0.832, 0.0388, 0.7686], ["O", 0.2358, 0.0358, 0.9497], ["O", 0.5979, 0.2271, 0.7418], ["O", 0.7773, 0.2531, 0.8969], ["O", 0.7407, 0.6584, 0.4892], ["O", 0.1777, 0.4319, 0.6461], ["O", 0.982, 0.0297, 0.8061], ["O", 0.7661, 0.0193, 0.8745], ["La", 0.562, 0.2079, 0.53], ["O", 0.8719, 0.8581, 0.4593], ["Sn", 0.739, 0.3279, 0.7711], ["O", 0.5198, 0.8039, 0.6252], ["O", 0.9327, 0.8053, 0.9662], ["Sn", 0.0409, 0.8667, 0.8325], ["O", 0.0688, 0.2159, 0.8568], ["O", 0.033, 0.5248, 0.854], ["O", 0.7473, 0.937, 0.5644], ["Sn", 0.1867, 0.6035, 0.8464], ["O", 0.875, 0.4547, 0.7841], ["O", 0.5017, 0.9939, 0.8098], ["Sn", 0.7436, 0.7839, 0.7549], ["O", 0.3764, 0.2302, 0.8039], ["O", 0.1581, 0.4153, 0.5663], ["O", 0.3932, 0.2667, 0.6761], ["O", 0.0151, 0.7259, 0.7926], ["O", 0.6204, 0.4013, 0.8125], ["O", 0.9628, 0.1576, 0.9333], ["O", 0.6359, 0.6861, 0.5667], ["Sn", 0.4057, 0.1245, 0.635], ["Sn", 0.7592, 0.371, 0.6019], ["Sn", 0.3909, 0.7026, 0.6666], ["Sn", 0.6252, 0.6439, 0.911], ["O", 0.8288, 0.6749, 0.714], ["O", 0.4398, 0.3288, 0.9678], ["O", 0.4717, 0.0801, 0.4499], ["O", 0.607, 0.4066, 0.5688], ["O", 0.5018, 0.0495, 0.5862], ["O", 0.7123, 0.5874, 0.9631], ["O", 0.6732, 0.0009, 0.7342], ["O", 0.5221, 0.0454, 0.6774], ["O", 0.1114, 0.812, 0.6954], ["O", 0.2298, 0.7071, 0.4947], ["Sn", 0.1636, 0.1626, 0.9105], ["O", 0.1736, 0.7755, 0.9505], ["O", 0.3855, 0.8896, 0.9871], ["O", 0.2809, 0.616, 0.7086], ["O", 0.5615, 0.7925, 0.7613], ["O", 0.3302, 0.4087, 0.4592], ["La", 0.3204, 0.8584, 0.9103], ["Sn", 0.6161, 0.8866, 0.8473], ["Sn", 0.5717, 0.4491, 0.6808], ["O", 0.36, 0.876, 0.4537], ["Sn", 0.8647, 0.8766, 0.9135], ["Sn", 0.0269, 0.4946, 0.6077], ["O", 0.3711, 0.2482, 0.5887]]}, "structure_after_r2scan": {"lattice_angstrom": [[11.106, 0.0, 0.0], [0.0, 11.106, 0.0], [0.0, 0.0, 31.33]], "sites_fractional": [["Si", 0.9711, 0.9674, 0.4419], ["Ge", 0.2462, 0.2768, 0.445], ["Si", 0.9763, 0.47, 0.4445], ["Ge", 0.2594, 0.7571, 0.4423], ["Si", 0.484, 0.9439, 0.4594], ["Ge", 0.7604, 0.2693, 0.4416], ["Si", 0.4688, 0.4641, 0.4535], ["Ge", 0.7695, 0.7517, 0.4426], ["Si", 0.1053, 0.3683, 0.3978], ["Ge", 0.3735, 0.1405, 0.4035], ["Si", 0.1145, 0.8678, 0.398], ["Ge", 0.3706, 0.6222, 0.3951], ["Si", 0.6118, 0.3841, 0.3995], ["Ge", 0.8722, 0.1194, 0.3987], ["Si", 0.6159, 0.8644, 0.4053], ["Ge", 0.8843, 0.6172, 0.399], ["Si", 0.9959, 0.2407, 0.3535], ["Ge", 0.2473, 0.0001, 0.3579], ["Si", 0.0009, 0.744, 0.3534], ["Ge", 0.2385, 0.4929, 0.3547], ["Si", 0.5037, 0.2515, 0.3552], ["Ge", 0.7372, 0.9939, 0.3569], ["Si", 0.5033, 0.7476, 0.3554], ["Ge", 0.7445, 0.5017, 0.3552], ["Si", 0.1223, 0.125, 0.3102], ["Ge", 0.3778, 0.375, 0.3102], ["Si", 0.1223, 0.625, 0.3102], ["Ge", 0.3778, 0.875, 0.3102], ["Si", 0.6223, 0.125, 0.3102], ["Ge", 0.8778, 0.375, 0.3102], ["Si", 0.6223, 0.625, 0.3102], ["Ge", 0.8778, 0.875, 0.3102], ["Si", 0.0027, 0.0, 0.2659], ["Ge", 0.2472, 0.25, 0.2659], ["Si", 0.0027, 0.5, 0.2659], ["Ge", 0.2472, 0.75, 0.2659], ["Si", 0.5027, 0.0, 0.2659], ["Ge", 0.7472, 0.25, 0.2659], ["Si", 0.5027, 0.5, 0.2659], ["Ge", 0.7472, 0.75, 0.2659], ["Si", 0.1223, 0.375, 0.2216], ["Ge", 0.3778, 0.125, 0.2216], ["Si", 0.1223, 0.875, 0.2216], ["Ge", 0.3778, 0.625, 0.2216], ["Si", 0.6223, 0.375, 0.2216], ["Ge", 0.8778, 0.125, 0.2216], ["Si", 0.6223, 0.875, 0.2216], ["Ge", 0.8778, 0.625, 0.2216], ["Si", 0.0027, 0.25, 0.1772], ["Ge", 0.2472, 0.0, 0.1772], ["Si", 0.0027, 0.75, 0.1772], ["Ge", 0.2472, 0.5, 0.1772], ["Si", 0.5027, 0.25, 0.1772], ["Ge", 0.7472, 0.0, 0.1772], ["Si", 0.5027, 0.75, 0.1772], ["Ge", 0.7472, 0.5, 0.1772], ["Si", 0.1223, 0.125, 0.1329], ["Ge", 0.3778, 0.375, 0.1329], ["Si", 0.1223, 0.625, 0.1329], ["Ge", 0.3778, 0.875, 0.1329], ["Si", 0.6223, 0.125, 0.1329], ["Ge", 0.8778, 0.375, 0.1329], ["Si", 0.6223, 0.625, 0.1329], ["Ge", 0.8778, 0.875, 0.1329], ["Si", 0.0001, 0.0075, 0.0867], ["Ge", 0.247, 0.2529, 0.0887], ["Si", 0.0142, 0.4884, 0.0922], ["Ge", 0.2452, 0.753, 0.0888], ["Si", 0.5038, 0.9972, 0.0893], ["Ge", 0.7521, 0.2509, 0.0874], ["Si", 0.5002, 0.5046, 0.087], ["Ge", 0.7593, 0.7447, 0.0849], ["Si", 0.099, 0.3496, 0.0447], ["Ge", 0.3888, 0.1359, 0.0465], ["Si", 0.1218, 0.8824, 0.0443], ["Ge", 0.3668, 0.6252, 0.042], ["Si", 0.632, 0.3835, 0.0446], ["Ge", 0.8948, 0.1473, 0.038], ["Si", 0.6163, 0.8648, 0.044], ["Ge", 0.9052, 0.6027, 0.0422], ["Si", 0.9544, 0.2439, 0.9696], ["Ge", 0.2703, 0.9964, 0.0058], ["Si", 0.0641, 0.7679, 0.9843], ["Ge", 0.2009, 0.5082, 0.007], ["Si", 0.5158, 0.2559, 0.0025], ["Ge", 0.7275, 0.0228, 0.0091], ["Si", 0.4717, 0.7695, 0.9993], ["Ge", 0.7787, 0.4802, 0.9966], ["O", 0.5143, 0.7355, 0.859], ["Sn", 0.6458, 0.7059, 0.6353], ["O", 0.5176, 0.0015, 0.894], ["O", 0.7243, 0.4468, 0.7174], ["Sn", 0.5545, 0.9019, 0.5709], ["Sn", 0.4173, 0.1301, 0.8528], ["Sn", 0.175, 0.4656, 0.7084], ["O", 0.0662, 0.655, 0.5704], ["O", 0.7252, 0.6714, 0.8005], ["Sn", 0.1187, 0.1065, 0.5286], ["O", 0.8753, 0.3685, 0.9709], ["Sn", 0.3606, 0.4123, 0.9181], ["O", 0.0074, 0.3752, 0.7096], ["O", 0.9622, 0.6133, 0.6593], ["O", 0.7354, 0.2279, 0.5749], ["O", 0.5241, 0.9339, 0.5088], ["Sn", 0.3059, 0.4287, 0.6032], ["O", 0.352, 0.54, 0.5523], ["O", 0.5465, 0.6603, 0.6892], ["Sn", 0.8287, 0.0785, 0.5896], ["O", 0.5463, 0.2322, 0.8816], ["Sn", 0.9846, 0.2161, 0.6739], ["O", 0.255, 0.0464, 0.8622], ["O", 0.8504, 0.524, 0.5704], ["O", 0.238, 0.4974, 0.9526], ["Sn", 0.5311, 0.5578, 0.5341], ["Sn", 0.1661, 0.901, 0.6118], ["Sn", 0.1735, 0.5765, 0.5273], ["O", 0.307, 0.2524, 0.8955], ["O", 0.6123, 0.1551, 0.9801], ["O", 0.7504, 0.9158, 0.8052], ["O", 0.4941, 0.7227, 0.9502], ["Sn", 0.9285, 0.8002, 0.6738], ["Sn", 0.8773, 0.6134, 0.8296], ["Sn", 0.407, 0.278, 0.7431], ["O", 0.994, 0.9074, 0.6255], ["O", 0.4689, 0.4535, 0.7362], ["O", 0.5314, 0.4821, 0.9037], ["O", 0.2607, 0.7564, 0.6219], ["Sn", 0.8978, 0.149, 0.866], ["O", 0.8232, 0.2039, 0.726], ["O", 0.0994, 0.2502, 0.9592], ["O", 0.8722, 0.3772, 0.4605], ["O", 0.7479, 0.5449, 0.874], ["Sn", 0.6552, 0.1168, 0.9171], ["O", 0.244, 0.0278, 0.6524], ["O", 0.3416, 0.0882, 0.7438], ["Sn", 0.6545, 0.3853, 0.8707], ["Sn", 0.4873, 0.9691, 0.7428], ["La", 0.4903, 0.6056, 0.7927], ["O", 0.9858, 0.1324, 0.5682], ["O", 0.2122, 0.9842, 0.559], ["O", 0.7027, 0.8058, 0.8992], ["O", 0.1818, 0.781, 0.8622], ["O", 0.2369, 0.3519, 0.751], ["Sn", 0.1558, 0.7264, 0.7525], ["Sn", 0.8951, 0.521, 0.7175], ["O", 0.0457, 0.0325, 0.4788], ["Sn", 0.2037, 0.9819, 0.7169], ["O", 0.8059, 0.1004, 0.6516], ["Sn", 0.8449, 0.7063, 0.545], ["O", 0.4864, 0.6022, 0.4734], ["O", 0.0118, 0.9851, 0.8887], ["O", 0.2671, 0.6385, 0.7943], ["O", 0.7031, 0.1933, 0.4847], ["La", 0.1561, 0.1912, 0.7941], ["O", 0.1758, 0.8986, 0.7782], ["O", 0.7415, 0.9831, 0.954], ["O", 0.8, 0.2011, 0.8093], ["O", 0.9191, 0.7746, 0.8662], ["O", 0.3548, 0.8636, 0.7118], ["O", 0.6907, 0.5347, 0.6401], ["O", 0.0523, 0.5288, 0.4828], ["O", 0.9077, 0.3692, 0.6305], ["O", 0.221, 0.2247, 0.4989], ["O", 0.4182, 0.5266, 0.6412], ["O", 0.8741, 0.9064, 0.73], ["O", 0.7731, 0.8214, 0.6422], ["O", 0.0858, 0.1117, 0.7304], ["O", 0.528, 0.3918, 0.4935], ["O", 0.0473, 0.6288, 0.0052], ["O", 0.3204, 0.5171, 0.8675], ["Sn", 0.6671, 0.1557, 0.6885], ["O", 0.6274, 0.3081, 0.6524], ["O", 0.0619, 0.5764, 0.7391], ["Sn", 0.8308, 0.0538, 0.7673], ["O", 0.2397, 0.0273, 0.9501], ["O", 0.5888, 0.2394, 0.7422], ["O", 0.766, 0.2644, 0.8948], ["O", 0.7447, 0.6695, 0.4901], ["O", 0.1671, 0.4548, 0.6452], ["O", 0.9719, 0.0405, 0.81], ["O", 0.7642, 0.0242, 0.8756], ["La", 0.5552, 0.2134, 0.5325], ["O", 0.8738, 0.8711, 0.4597], ["Sn", 0.7349, 0.3379, 0.7695], ["O", 0.5047, 0.821, 0.6278], ["O", 0.9348, 0.8126, 0.966], ["Sn", 0.0473, 0.8782, 0.8328], ["O", 0.0598, 0.2256, 0.8626], ["O", 0.0224, 0.5286, 0.8536], ["O", 0.7223, 0.9601, 0.5635], ["Sn", 0.1779, 0.6049, 0.8485], ["O", 0.8669, 0.4678, 0.7828], ["O", 0.4975, 0.001, 0.8112], ["Sn", 0.7375, 0.7984, 0.7555], ["O", 0.3706, 0.2447, 0.8066], ["O", 0.1453, 0.4297, 0.5662], ["O", 0.372, 0.2777, 0.6792], ["O", 0.0066, 0.7333, 0.7945], ["O", 0.6122, 0.412, 0.8104], ["O", 0.9117, 0.1457, 0.9342], ["O", 0.6101, 0.7044, 0.5665], ["Sn", 0.3911, 0.1386, 0.6376], ["Sn", 0.746, 0.3931, 0.6019], ["Sn", 0.3778, 0.7178, 0.6677], ["Sn", 0.6225, 0.6467, 0.9109], ["O", 0.8207, 0.6878, 0.7149], ["O", 0.4394, 0.3302, 0.9685], ["O", 0.4677, 0.0874, 0.4479], ["O", 0.5918, 0.4241, 0.5697], ["O", 0.4797, 0.0599, 0.5874], ["O", 0.711, 0.5838, 0.962], ["O", 0.6668, 0.0129, 0.7342], ["O", 0.5115, 0.0627, 0.6785], ["O", 0.1025, 0.828, 0.6996], ["O", 0.2289, 0.7171, 0.4952], ["Sn", 0.1614, 0.1472, 0.9102], ["O", 0.1777, 0.7669, 0.9535], ["O", 0.3842, 0.8855, 0.989], ["O", 0.272, 0.6275, 0.7098], ["O", 0.5551, 0.8029, 0.7614], ["O", 0.3279, 0.4167, 0.4537], ["La", 0.3242, 0.8521, 0.9111], ["Sn", 0.6131, 0.8912, 0.8482], ["Sn", 0.561, 0.4649, 0.6807], ["O", 0.3547, 0.8838, 0.4505], ["Sn", 0.8638, 0.8862, 0.9139], ["Sn", 0.01, 0.511, 0.607], ["O", 0.3585, 0.2628, 0.5911]]}, "definitions": "The barrier for holes is the channel's valence edge less the insulator's, and that for electrons is the insulator's conduction edge less the channel's. By our own rule, the glass's valence edge passes over one filled level for every 20 anions, which in oxides usually puts it 0.2 to 0.7 eV under the highest, and with nitrogen can put it further. Its conduction edge passes over up to as many empty levels that are spread over fewer than ten atoms.", "run_times": ["r²SCAN and HSE06 on the channel's crystal in our DFT code (8 atoms): 40 s on 16 vCPUs (AMD EPYC).", "melt, quench and vibrations of the glass with PET-MAD, 6 runs (109 atoms): 833 to 1,962 s each on 4 vCPUs (AMD EPYC, Intel Xeon).", "r²SCAN relaxation of the glass in our DFT code, 6 runs (109 atoms): 320 to 971 s each on 16 vCPUs (Intel Xeon).", "levels of the glass in our DFT code, once with HSE06 and twice with dielectric-dependent PBE0, 6 runs (109 atoms): 353 to 1,019 s each on 16 vCPUs (AMD EPYC, Intel Xeon).", "melt and quench of the insulator on the channel with PET-MAD, 10 runs (228 atoms): 591 to 2,009 s each on 16 vCPUs (AMD EPYC, Intel Xeon).", "r²SCAN relaxation of the stack in our DFT code, 10 runs (228 atoms): 285 to 948 s each on 16 vCPUs (AMD EPYC, Intel Xeon)."]}